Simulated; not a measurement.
{"formula": "Ti2PtCuGa2", "space_group": "P-6m2", "property": "a calculation that gave no result", "of": {"calculation": "magnetocrystalline anisotropy", "settings": {"functional": "r2SCAN", "self-consistent": false}}, "method": {"name": "magnetocrystalline anisotropy, for the crystal as relaxed in r²SCAN", "program": "dft"}, "notes": ["The remaining notes are on the crystal's structure and ground state.", "r²SCAN can give a metal moments that are too large, or that the real one lacks, and can choose the wrong order."], "caution": "The crystal's structure or ground state is in some doubt; see the notes after the results.", "structure": {"cell": {"a": 4.279, "c": 5.67}, "sites": [["Ti", "2g", 0, 0, 0.2468], ["Pt", "1c", "1/3", "2/3", 0], ["Cu", "1f", "2/3", "1/3", 0.5], ["Ga", "1d", "1/3", "2/3", 0.5], ["Ga", "1e", "2/3", "1/3", 0]], "relaxed_in": "r²SCAN", "starting_structure": "a calculated one from the Open Quantum Materials Database"}, "ground_state": {"method": "r²SCAN", "program": "dft", "energy_above_hull_meV_per_atom": 21, "magnetic_order": "ferromagnetic", "kind_of_order_is_decided_in_this_method": false}, "notes_on_the_results": {"notes": ["The anisotropy is not settled, since the spins' response to spin–orbit coupling could not be solved.", "The remaining notes are on the crystal's structure and ground state.", "The magnetic order is undecided, since the lowest states are too close to rank with confidence."]}, "run_times": {"this_calculation": ["r²SCAN single point with force-theorem magnetic anisotropy, stopped by an error (6 atoms, 567 k-points, spin-polarised): 29 s on 16 vCPUs (AMD EPYC)."]}}